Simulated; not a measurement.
{"formula": "PaCu4Al2", "space_group": "I4/mmm", "property": "orbital make-up of the electronic states", "method": {"name": "r²SCAN, with Löwdin's projections of the states", "program": "our DFT code", "known_error": "In our tests on 61 crystals, our DFT code and VASP agreed within 0.05 eV on a centre and 1 point on a share nine times in ten, but another choice of orbitals often changes a share by 10 to 60% of itself, and typically moves a centre by 0.1 eV, or by 0.3 for an early metal's d and 0.7 for a metal's p."}, "notes": ["Our DFT code projects the states on free atoms' orbitals, made orthogonal by Löwdin's method, and our own script averages over energy, so counts and shares are approximate.", "A shell's centre is the mean energy of the middle 80% of its filled states, over all its element's atoms, and its marks are the means around their 10% and 90% points. Its count includes its share of the bonds, so a formally empty shell has one too.", "Energies are from the Fermi level, and states are counted down to −12 eV, or −17 for Pa 6d and Al 3p. A shell may have gaps between its marks, so its centre is a mean and needn't be a level. Weight in a distant band can pull a mark far out, and the centre too.", "In reality the 5f states of Pa are much changed by spin–orbit coupling and by correlation, which are left out, so their figures are only a rough guide.", "Densities of states are of both spins, and are converged to about 5%, except beside narrow peaks and in dips. Those at the Fermi level are averaged over about 0.1 eV, so beside a steep edge they take in its tail.", "The rest of the states lies in shells that aren't named, such as most elements' outer s, or in no orbital, as between the atoms. Most metals' empty p shells aren't projected on, so their neighbours' counts and shares take in part of that weight.", "The d shell of Pa is wide enough to take in part of the neighbours' states, so its weight in the filled states and at the Fermi level can be too high.", "The remaining notes are on the crystal's structure and ground state.", "Few compounds of Pa have been made, so a missing competing phase is likelier than usual.", "DFT can miss strong correlation in the 5f bands of protactinium, so the real states at the Fermi level may be quite different."], "structure": {"cell": {"a": 6.371, "c": 5.075}, "sites": [["Pa", "2a", 0, 0, 0], ["Cu", "8h", 0.3073, 0.3073, 0], ["Al", "4d", 0, 0.5, 0.25]], "relaxed_in": "r²SCAN", "starting_structure": "a calculated one from the Alexandria database"}, "values": {"filled_shells": {"Pa 6d": {"electrons_per_atom": 3.7, "centre_eV": -3.44, "lower_mark_eV": -6.9, "upper_mark_eV": -0.8}, "Pa 5f": {"electrons_per_atom": 1.7, "centre_eV": -1.63, "lower_mark_eV": -4.5, "upper_mark_eV": -0.1}, "Cu 3d": {"electrons_per_atom": 9.6, "centre_eV": -4.02, "lower_mark_eV": -5.0, "upper_mark_eV": -3.0}, "Al 3p": {"electrons_per_atom": 2.5, "centre_eV": -4.02, "lower_mark_eV": -7.5, "upper_mark_eV": -0.9}}, "states_at_the_fermi_level_per_eV_per_atom": 0.51, "mean_states_per_eV_per_atom_in_ranges_from_the_fermi_level": {"−1.5 to 0 eV": 0.4, "−0.3 to 0 eV": 0.31, "0 to 0.3 eV": 1.05, "0 to 1.5 eV": 1.47}, "shares_at_the_fermi_level_percent": {"Pa 5f": 59, "Pa 6d": 11, "Al 3p": 9, "Cu 3d": 7, "the rest": 14}, "states_at_the_fermi_level_per_eV_per_atom_of_its_element": {"Pa 6d": 0.38, "Pa 5f": 2.11, "Cu 3d": 0.066, "Al 3p": 0.16}}, "ground_state": {"method": "r²SCAN", "program": "our DFT code", "energy_above_hull_meV_per_atom": 22, "magnetic_order": "none"}, "notes_on_the_results": {"notes": ["Within 1.5 eV of the Fermi level the density of states, per eV and atom and averaged over about 0.1 eV, is highest (3.35) at +0.55 eV. It stays above half of that from +0.38 to +0.97 eV. Within 1.5 eV of the Fermi level it is lowest (0.28) at −0.20 eV.", "The remaining notes are on the crystal's structure and ground state.", "Spin–orbit coupling takes the ground state's density of states at the Fermi level from 0.51 to 0.63 per eV per atom."]}, "run_times": {"this_property": ["Our DFT code, r²SCAN single point with density of states (7 atoms, 9×9×9 k-mesh, 17×17×17 k-mesh for the density of states): 21 s on 16 vCPUs (Intel Xeon)."]}}